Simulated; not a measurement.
{"formula": "C14H10CdN12S2", "space_group": "P2_1/c", "property": "refractive index and optical absorption", "method": {"name": "r²SCAN+rVV10 by independent particles, moved to HSE06's gap, without excitons, local fields, phonons or spin–orbit coupling", "program": "dft", "known_error": "In our tests on 54 crystals with direct gaps over 1.2 eV, it missed the refractive index measured below the gap by 3% on average, while Abbe numbers were about a quarter too high, and absorption near the edge was often only half the measured."}, "notes": ["Local fields would lower the index and the absorption most for light polarised perpendicular to its layers. In our tests on four layered semiconductors, that index less the one within the layers was 0.2 to 0.6 too high, so a large birefringence may be half the real one, and a small one many times too small or of the wrong sign.", "The onsets share the error of HSE06's gap. In our tests on 150 semiconductors to which it gave 1 to 4 eV, HSE06 missed the measured gap by 0.3 eV on average, and was up to about 1 eV too narrow in ionic ones.", "Coordinates of k are in the reciprocal axes of the conventional cell.", "The remaining notes are on the crystal's structure and ground state.", "The gap in r²SCAN+rVV10 is typically 20 to 30% too narrow, by our tests."], "values": {"refractive_index_at_long_wavelengths": 1.85, "electronic_permittivity": 3.43, "refractive_index_at_589_nm": 1.91, "refractive_index_at_589_nm_by_polarisation": {"at 6° from c": 1.61, "nearly perpendicular to the bc plane": 2.01, "along b": 2.06}, "birefringence_at_long_wavelengths": 0.413, "birefringence_at_589_nm": 0.451, "abbe_number": 21, "onset_of_direct_absorption_at_1_per_μm_eV": 3.67, "onset_above_band_gap_eV": 0.43, "onset_of_direct_absorption_at_10_per_μm_eV": 4.41, "direct_absorption_at_589_nm_per_μm": 0, "efficiency_of_an_ideal_solar_cell_0.5_μm_thick_by_direct_absorption_percent": 0.9}, "structure": {"cell": {"a": 12.452, "b": 10.724, "c": 6.929, "beta": 106.54}, "sites": [["Cd", "2a", 0, 0, 0], ["C", "4e", 0.0917, 0.2239, 0.3755], ["C", "4e", 0.1559, 0.7392, 0.0204], ["C", "4e", 0.2652, 0.7018, 0.0614], ["C", "4e", 0.3414, 0.1381, 0.8001], ["C", "4e", 0.3913, 0.2522, 0.8665], ["C", "4e", 0.4406, 0.6733, 0.6314], ["C", "4e", 0.49, 0.561, 0.7117], ["N", "4e", 0.0764, 0.1681, 0.8776], ["N", "4e", 0.1542, 0.6339, 0.5218], ["N", "4e", 0.2555, 0.5898, 0.5621], ["N", "4e", 0.3236, 0.6895, 0.5865], ["N", "4e", 0.401, 0.0438, 0.7571], ["N", "4e", 0.5016, 0.2304, 0.4035], ["H", "4e", 0.0805, 0.6844, 0.9915], ["H", "4e", 0.2529, 0.1227, 0.7791], ["H", "4e", 0.3065, 0.6121, 0.0837], ["H", "4e", 0.3415, 0.1693, 0.3903], ["H", "4e", 0.4414, 0.0135, 0.2506], ["S", "4e", 0.1147, 0.0741, 0.3775]], "relaxed_in": "r²SCAN+rVV10", "starting_structure": "a measured one from the Crystallography Open Database"}, "ground_state": {"method": "r²SCAN+rVV10", "program": "dft", "energy_above_hull_meV_per_atom": 304, "magnetic_order": "none"}, "notes_on_the_results": {"notes": ["Every transition is moved up by 0.90 eV, which makes the least direct gap 3.28 eV, as in HSE06. The band gap in HSE06 is 3.25 eV, and without phonons nothing is absorbed between the two.", "The transition across r²SCAN+rVV10's least direct gap, at a point near k = (0.15, 0.08, −0.14), is forbidden or nearly so: its Kane energy 2|p|²/m is under 0.01 eV. The first transition at that point whose mean Kane energy is 1 eV or more lies 1.95 eV higher.", "Direct absorption that is under 1 per μm, but can still matter in a thick piece, begins at the least direct gap of 3.28 eV.", "Some polarisation reaches 1 per μm at 3.52 eV, and at 4.12 eV all of them do, a spread of 0.60 eV. The first polarisation lies perpendicular to the bc plane and the last at 9° from c, 80° apart. In between, the strongest absorption falls back to 1.2 per μm, at 3.83 eV.", "Up to 10 eV, the mean ε₂, smoothed by 0.1 eV, has 5 peaks, of which the lowest in energy and the most prominent are 2.6 at 5.0 eV, 2.7 at 5.6 eV, 5.4 at 7.1 eV and 2.4 at 8.0 eV.", "The remaining notes are on the crystal's structure and ground state.", "Its volume ends 6% smaller than in the measured structure from which it began. The calculation leaves out thermal and zero-point expansion."]}, "run_times": {"this_property": ["HSE06 single point with band energies (78 atoms, 12 k-points, bands at 8 k-points): 57 s on 32 vCPUs (AMD EPYC).", "r²SCAN+rVV10 single point with independent-particle optics (78 atoms, 24 k-points, 361 bands, k·p interpolation between the k-points): 76 s on 16 vCPUs (AMD EPYC).", "r²SCAN+rVV10 single point with independent-particle optics (78 atoms, 24 k-points, 1 k-point for the optics, 104 empty bands): 53 s on 16 vCPUs (AMD EPYC).", "Together these used 65 vCPU-minutes."]}}